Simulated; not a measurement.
{"formula": "W(PO4)F", "space_group": "C2/c", "property": "band gap", "method": {"name": "HSE06, without phonons or spin–orbit coupling", "program": "dft", "known_error": "In our one test on a magnet of a 4d or 5d metal HSE06's gap was about 2 eV wider than the measured one, and in 44 magnetic insulators of 3d metals it missed by 0.7 eV on average."}, "notes": ["Those differ slightly, which adds to the error of any difference between the runs, and can by itself fail a check.", "Whether the gap is direct is judged in the zone of the magnetic cell, which is twice as large as the crystal's primitive cell and folds its bands.", "Spin–orbit coupling, which is left out, may change this gap.", "An atomic sphere holds only a third to three quarters of a 4d or 5d ion's spin.", "The remaining notes are on the crystal's structure and ground state.", "The gap in r²SCAN+U may be too narrow, but a U on Mo or W can also open a gap in a crystal that is really a metal.", "The magnetic orders were compared without spin–orbit coupling, which is strong on W, and can change which is lowest.", "r²SCAN+U can choose the wrong magnetic order, or give one to a crystal that really has none."], "caution": "The crystal's structure or ground state is in some doubt; see the notes after the results.", "values": {"band_gap_eV": 2.03, "gap_type": "indirect", "least_direct_gap_eV": 2.09, "band_gap_with_spin_orbit_eV": null, "sizes_of_the_largest_moments_within_atomic_spheres_μB": {"W": 0.94}}, "structure": {"cell": {"a": 7.1, "b": 7.883, "c": 7.542, "beta": 116.7}, "sites": [["W", "4c", 0.25, 0.25, 0], ["P", "4e", 0, 0.0899, 0.25], ["O", "8f", 0.048, 0.203, 0.1107], ["O", "8f", 0.193, 0.0203, 0.875], ["F", "4e", 0, 0.6566, 0.25]], "relaxed_in": "r²SCAN+U (U = 3 eV on W)", "starting_structure": "a calculated one from the Alexandria database"}, "ground_state": {"method": "r²SCAN+U", "program": "dft", "energy_above_hull_meV_per_atom": 0, "band_gap_eV": 2.28, "band_gap_with_spin_orbit_eV": 2.27, "magnetic_order": "antiferromagnetic"}, "notes_on_the_results": {"notes": ["HSE06 with spin–orbit coupling isn't set up here for magnets. The change that the coupling makes in r²SCAN+U would leave a gap of 2.02 eV, but what it does to this partly filled shell there needn't hold in HSE06.", "The remaining notes are on the crystal's structure and ground state.", "The crystal's relaxation began in space group P-1 with 14 atoms in the primitive cell, and ended within 0.03 Å of the higher symmetry of space group C2/c.", "In rougher runs, whose k-points may differ, another magnetic order has nearly the lowest one's energy, and a gap in r²SCAN+U that is about 0.3 eV narrower."]}, "run_times": {"this_property": ["HSE06 single point with band energies (28 atoms, 3×3×3 k-mesh, bands at 7 k-points, spin-polarised): 86 s on 16 vCPUs (AMD EPYC).", "PBEsol+U single point, 2 runs (28 atoms, 8 k-points, spin-polarised): 16 s each on 4 vCPUs (AMD EPYC).", "PBEsol+U search for the lowest filling of the orbitals (28 atoms, 8 k-points, spin-polarised, light settings): 1.7 min on 4 vCPUs (AMD EPYC).", "HSE06 single point with band energies (28 atoms, 3×3×3 k-mesh, bands at 7 k-points, spin-polarised): 13 min on 16 vCPUs (AMD EPYC).", "Together these used 4.0 vCPU-hours."]}}